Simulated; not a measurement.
{"formula": "Na2CdGeF8", "space_group": "Cmmm", "property": "effective masses", "method": {"name": "r²SCAN without spin–orbit coupling or phonons, as the bare bands' conductivity masses, averaged over each edge's carriers at 300 K", "program": "The DFT code and BoltzTraP2 26.3.1", "known_error": "In our tests against HSE06 with spin–orbit coupling, r²SCAN's mean masses were 8% off for the electrons of 12 semiconductors and 13% off for the holes of nine, which were mostly too light."}, "notes": ["A carrier's mass is the harmonic mean over directions.", "The distance to the next band is the least at one k-point, among the states within 0.1 eV of the edge.", "Values are capped at 50 mₑ. A heavier mass is only rough, and the interpolation's noise can make it far too light.", "Coordinates of k are in the reciprocal axes of the conventional cell.", "The remaining notes are on the crystal's structure and ground state.", "The gap of a halide in r²SCAN is typically 25 to 35% too narrow, by our tests."], "structure": {"cell": {"a": 6.861, "b": 7.05, "c": 6.755}, "sites": [["Na", "4k", 0, 0, 0.2558], ["Cd", "2b", 0.5, 0, 0], ["Ge", "2c", 0.5, 0, 0.5], ["F", "4g", 0.2012, 0, 0], ["F", "4h", 0.2388, 0, 0.5], ["F", "8n", 0, 0.3222, 0.3059]], "relaxed_in": "r²SCAN", "starting_structure": "a calculated one from the Alexandria database"}, "values": {"electron_mass_mₑ": 0.62, "electron_masses_by_direction_mₑ": {"along a": 0.57, "along c": 0.6, "along b": 0.72}, "electron_density_of_states_mass_mₑ": 0.62, "effective_density_of_conduction_states_at_300_K_per_cm3": 1.2e+19, "conduction_bottom_at": "Γ", "distance_to_the_next_conduction_band_eV": 2.61, "hole_mass_mₑ": 2.2, "hole_masses_by_direction_mₑ": {"along a": 1.1, "along c": 2.4, "along b": "over 50"}, "hole_density_of_states_mass_mₑ": 6.5, "effective_density_of_valence_states_at_300_K_per_cm3": 4.2e+20, "valence_top_at": "zone-boundary point k = (0.5, 0.5, 0.5)", "distance_to_the_next_valence_band_eV": 0.34}, "ground_state": {"method": "r²SCAN", "program": "dft", "energy_above_hull_meV_per_atom": 65, "magnetic_order": "none"}, "notes_on_the_results": {"notes": ["Holes, whose edge lies at the zone-boundary point k = (0.5, 0.5, 0.5): 1.06 mₑ along a, 2.38 along c and 360 along b, with a harmonic mean of 2.19. Their density-of-states mass, with all bands and valleys, is 6.55 mₑ. At the edge's own wavevector, the next band lies 0.65 eV lower. Among the states within 0.1 eV of the edge, that vertical distance falls to about 0.34 eV."]}, "run_times": {"this_property": ["r²SCAN single point with band energies (12 atoms, 72 k-points, bands at 63 k-points): 22 s on 4 vCPUs (Intel Xeon).", "r²SCAN single point with band energies, 4 runs (12 atoms, 72 k-points): from 4 s (bands at 320 k-points) to 24 s (bands at 254 k-points) on 16 vCPUs, summing to 47 s.", "BoltzTraP2, band interpolation and Boltzmann transport (12 atoms, 3 bands, 565 irreducible k-points): 5 s on 4 vCPUs (AMD EPYC).", "Together these used 14 vCPU-minutes."]}}